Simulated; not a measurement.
{"formula": "Sr2GaWO6", "space_group": "P2_1/c", "property": "refractive index and optical absorption", "method": {"name": "r²SCAN+U by independent particles, moved to HSE06's gap, without excitons, local fields, phonons or spin–orbit coupling", "program": "dft", "known_error": "We have no test on magnets, and in our tests on 54 other crystals with direct gaps over 1.2 eV, it missed the refractive index measured below the gap by 3% on average."}, "notes": ["In a magnet one shift for all transitions is crude, and those within an ion's own shell, which colour many such crystals, are missing. If p, d or f levels of W form a band edge, spin–orbit coupling mixes them, which can brighten a weak or forbidden transition, though not one that parity forbids.", "Spin–orbit coupling, which is left out, may change the gap and this spectrum.", "The onsets share the error of HSE06's gap. In our one test on a magnet of a 4d or 5d metal HSE06's gap was about 2 eV wider than the measured one, and in 44 magnetic insulators of 3d metals it missed by 0.7 eV on average.", "Coordinates of k are in the reciprocal axes of the conventional cell.", "The remaining notes are on the crystal's structure and ground state.", "The gap in r²SCAN+U may be too narrow, but a U on Mo or W can also open a gap in a crystal that is really a metal.", "The magnetic orders were compared without spin–orbit coupling, which is strong on W, and can change which is lowest.", "r²SCAN+U can choose the wrong magnetic order, or give one to a crystal that really has none.", "A U can give moments to a compound with one d electron that really has none, as it does the metal SrVO₃, and VO₂, whose ions really pair."], "caution": "Some of these results are doubtful; see the notes after them.", "structure": {"cell": {"a": 5.571, "b": 5.535, "c": 9.654, "beta": 125.16}, "sites": [["Sr", "4e", 0.2486, 0.0017, 0.7494], ["Ga", "2a", 0, 0, 0], ["W", "2d", 0.5, 0, 0.5], ["O", "4e", 0.2196, 0.2514, 0.4756], ["O", "4e", 0.2403, 0.7547, 0.4801], ["O", "4e", 0.2905, -0.001, 0.2475]], "relaxed_in": "r²SCAN+U (U = 3 eV on W)", "starting_structure": "a calculated one from the Alexandria database"}, "values": {"refractive_index_at_long_wavelengths": 2.17, "electronic_permittivity": 4.69, "refractive_index_at_589_nm": 1.73, "refractive_index_at_589_nm_by_polarisation": {"perpendicular to the ab plane": 1.49, "along a": 1.84, "along b": 1.87}, "birefringence_at_long_wavelengths": 0.01, "birefringence_at_589_nm": 0.381, "abbe_number": null, "onset_of_direct_absorption_at_1_per_μm_eV": 1.76, "onset_above_band_gap_eV": 0.34, "onset_of_direct_absorption_at_10_per_μm_eV": 1.91, "direct_absorption_at_589_nm_per_μm": 6.5, "efficiency_of_an_ideal_solar_cell_0.5_μm_thick_by_direct_absorption_percent": 12.0}, "ground_state": {"method": "r²SCAN+U", "program": "dft", "energy_above_hull_meV_per_atom": 28, "magnetic_order": "ferromagnetic"}, "notes_on_the_results": {"notes": ["Every transition is moved up by 0.06 eV, which makes the least direct gap 1.44 eV, as in HSE06. That is also its band gap, to within 0.02 eV.", "The transition across r²SCAN+U's least direct gap, at a point near k = (0, 0, 0.39), is forbidden or nearly so: its Kane energy 2|p|²/m is under 0.01 eV. The first transition at that point whose mean Kane energy is 1 eV or more lies 3.03 eV higher.", "Direct absorption that is under 1 per μm, but can still matter in a thick piece, begins at the least direct gap of 1.44 eV.", "The polarisations' onsets lie close together: their spread, from where one reaches 1 per μm to where all do, is 0.07 eV.", "Up to 8 eV, the mean ε₂, smoothed by 0.1 eV, has peaks of 2.3 at 2.0 eV, 4.5 at 5.2 eV and 3.4 at 7.3 eV.", "Light of 589 nm lies above the direct gap, so the index there is the real part of a complex one, which we haven't tested and which can change fast with the wavelength. The mean index doesn't rise from 656 nm to 486, where it is 2.75 and 2.12, so it has no Abbe number.", "Sunlight (AM1.5G) offers 32.0 mA/cm² above the band gap of 1.42 eV, of which a film 500 nm thick on a mirror, with no reflection at its front, absorbs 11.9. With only the radiative loss of a perfect absorber with that gap, a film's efficiency would be 12.0%.", "HSE06 can hold up moments and open a false gap in a compound of a 4d or 5d metal that is really a metal, as many ruthenates and molybdates are.", "The remaining notes are on the crystal's structure and ground state.", "The lowest calculated mixture of competing phases rests on the fitted energy of W, with which that metal's compounds are usually off by 0.1 eV for each of its atoms, and seldom by over 0.3. Alloys and other metal-rich compounds of W are left out in r²SCAN+U, and one of them might lower the mixture."]}, "run_times": {"this_property": ["HSE06 single point with band energies, 2 runs (20 atoms, 36 k-points, bands at 9 k-points, spin-polarised): 53 to 74 s each on 16 vCPUs (AMD EPYC).", "PBEsol+U single point, 2 runs (20 atoms, 12 k-points, spin-polarised): 8 to 9 s each on 4 vCPUs (AMD EPYC).", "PBEsol+U search for the lowest filling of the orbitals (20 atoms, 12 k-points, spin-polarised, light settings): 2.0 min on 4 vCPUs (AMD EPYC).", "r²SCAN+U single point with independent-particle optics (20 atoms, 192 k-points, 169 bands, k·p interpolation between the k-points, spin-polarised): 76 s on 16 vCPUs (AMD EPYC).", "r²SCAN+U single point with independent-particle optics (20 atoms, 192 k-points, 1 k-point for the optics, 56 empty bands, spin-polarised): 57 s on 16 vCPUs (AMD EPYC).", "Together these used 79 vCPU-minutes."]}}